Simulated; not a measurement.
{"formula": "C15H17NO2S", "space_group": "P2_1", "property": "electric field gradients and quadrupole couplings", "method": {"name": "r²SCAN+rVV10", "program": "dft", "known_error": "In our tests on 74 crystals, 83 quadrupole couplings of various elements lay typically 10% from the measured ones, and within 25% four times in five, though small ones can be far off."}, "notes": ["The gradients are for atoms at rest. Vzz is the tensor's principal value of largest size. A coupling is the size of eQVzz/h, for the isotope's tabulated quadrupole moment Q (Stone, IAEA, INDC(NDS)-0833, 2021). A site's number counts its element's sites in the structure's order.", "Our tests had no ²H, and no ¹⁴N in a molecule. Where water or a CH₃, NH₃ or NH₄ group turns, a measured coupling is an average, and can be far smaller.", "The remaining notes are on the crystal's structure and ground state.", "In a crystal of molecules, the gap in r²SCAN+rVV10 was typically 35 to 45% narrower than by G₀W₀ in our tests."], "structure": {"cell": {"a": 9.299, "b": 5.821, "c": 12.171, "beta": 95.69}, "sites": [["C", "2a", 0.0373, 0, 0.2102], ["C", "2a", 0.0386, 0.7906, 0.1543], ["C", "2a", 0.0856, 0.2234, 0.9122], ["C", "2a", 0.085, 0.6379, 0.7978], ["C", "2a", 0.1188, 0.2008, 0.5899], ["C", "2a", 0.1706, 0.6422, 0.1675], ["C", "2a", 0.208, 0.5655, 0.8629], ["C", "2a", 0.209, 0.3585, 0.9208], ["C", "2a", 0.2232, 0.1387, 0.5084], ["C", "2a", 0.2617, 0.2955, 0.4298], ["C", "2a", 0.2866, 0.9209, 0.5101], ["C", "2a", 0.36, 0.238, 0.3552], ["C", "2a", 0.3844, 0.8627, 0.4356], ["C", "2a", 0.4219, 0.0204, 0.3571], ["C", "2a", 0.468, 0.454, 0.7199], ["H", "2a", 0.0258, 0.0848, 0.5836], ["H", "2a", 0.0862, 0.061, 0.9562], ["H", "2a", 0.0867, 0.7986, 0.753], ["H", "2a", 0.1325, 0.0531, 0.2626], ["H", "2a", 0.0779, 0.3754, 0.5774], ["H", "2a", 0.1437, 0.4607, 0.1564], ["H", "2a", 0.1697, 0.1869, 0.6746], ["H", "2a", 0.2286, 0.6672, 0.249], ["H", "2a", 0.2448, 0.686, 0.1063], ["H", "2a", 0.214, 0.4658, 0.4269], ["H", "2a", 0.2593, 0.7969, 0.5713], ["H", "2a", 0.3061, 0.3021, 0.9703], ["H", "2a", 0.3887, 0.3617, 0.2944], ["H", "2a", 0.36, 0.5023, 0.6827], ["H", "2a", 0.4336, 0.6934, 0.4389], ["H", "2a", 0.465, 0.9606, 0.1082], ["H", "2a", 0.4649, 0.2677, 0.7305], ["O", "2a", 0.3435, 0.9132, 0.7892], ["O", "2a", 0.4139, 0.7836, 0.9824], ["N", "2a", 0.493, 0.5635, 0.8288], ["S", "2a", 0.368, 0.7302, 0.8683]], "relaxed_in": "r²SCAN+rVV10", "starting_structure": "a measured one from the Crystallography Open Database"}, "values": {"sites": {"C1": {"Vzz_1e21_V_per_m2": 2.82, "asymmetry": 0.02}, "C2": {"Vzz_1e21_V_per_m2": 3.48, "asymmetry": 0.2}, "C3": {"Vzz_1e21_V_per_m2": 2.73, "asymmetry": 0.09}, "C4": {"Vzz_1e21_V_per_m2": 3.11, "asymmetry": 0.21}, "C5": {"Vzz_1e21_V_per_m2": 0.65, "asymmetry": 0.55}, "C6": {"Vzz_1e21_V_per_m2": 0.82, "asymmetry": 0.04}, "C7": {"Vzz_1e21_V_per_m2": -2.08, "asymmetry": 0.11}, "C8": {"Vzz_1e21_V_per_m2": 3.1, "asymmetry": 0.18}, "C9": {"Vzz_1e21_V_per_m2": 3.0, "asymmetry": 0.3}, "C10": {"Vzz_1e21_V_per_m2": 2.58, "asymmetry": 0.23}, "C11": {"Vzz_1e21_V_per_m2": 2.7, "asymmetry": 0.22}, "C12": {"Vzz_1e21_V_per_m2": 2.86, "asymmetry": 0.07}, "C13": {"Vzz_1e21_V_per_m2": 2.92, "asymmetry": 0.11}, "C14": {"Vzz_1e21_V_per_m2": 2.52, "asymmetry": 0.5}, "C15": {"Vzz_1e21_V_per_m2": 3.13, "asymmetry": 0.29}, "H1": {"Vzz_1e21_V_per_m2": 2.81, "asymmetry": 0.03, "isotope": "2H", "quadrupole_coupling_size_MHz": 0.194, "highest_NQR_line_MHz": 0.147}, "H2": {"Vzz_1e21_V_per_m2": 2.84, "asymmetry": 0.07, "isotope": "2H", "quadrupole_coupling_size_MHz": 0.196, "highest_NQR_line_MHz": 0.15}, "H3": {"Vzz_1e21_V_per_m2": 2.86, "asymmetry": 0.05, "isotope": "2H", "quadrupole_coupling_size_MHz": 0.197, "highest_NQR_line_MHz": 0.15}, "H4": {"Vzz_1e21_V_per_m2": 2.81, "asymmetry": 0.07, "isotope": "2H", "quadrupole_coupling_size_MHz": 0.194, "highest_NQR_line_MHz": 0.149}, "H5": {"Vzz_1e21_V_per_m2": 2.82, "asymmetry": 0.04, "isotope": "2H", "quadrupole_coupling_size_MHz": 0.195, "highest_NQR_line_MHz": 0.148}, "H6": {"Vzz_1e21_V_per_m2": 2.8, "asymmetry": 0.04, "isotope": "2H", "quadrupole_coupling_size_MHz": 0.193, "highest_NQR_line_MHz": 0.147}, "H7": {"Vzz_1e21_V_per_m2": 2.73, "asymmetry": 0.02, "isotope": "2H", "quadrupole_coupling_size_MHz": 0.189, "highest_NQR_line_MHz": 0.142}, "H8": {"Vzz_1e21_V_per_m2": 2.8, "asymmetry": 0.04, "isotope": "2H", "quadrupole_coupling_size_MHz": 0.193, "highest_NQR_line_MHz": 0.147}, "H9": {"Vzz_1e21_V_per_m2": 2.71, "asymmetry": 0.02, "isotope": "2H", "quadrupole_coupling_size_MHz": 0.187, "highest_NQR_line_MHz": 0.141}, "H10": {"Vzz_1e21_V_per_m2": 2.87, "asymmetry": 0.07, "isotope": "2H", "quadrupole_coupling_size_MHz": 0.198, "highest_NQR_line_MHz": 0.152}, "H11": {"Vzz_1e21_V_per_m2": 2.89, "asymmetry": 0.07, "isotope": "2H", "quadrupole_coupling_size_MHz": 0.2, "highest_NQR_line_MHz": 0.153}, "H12": {"Vzz_1e21_V_per_m2": 2.79, "asymmetry": 0.07, "isotope": "2H", "quadrupole_coupling_size_MHz": 0.192, "highest_NQR_line_MHz": 0.148}, "H13": {"Vzz_1e21_V_per_m2": 2.87, "asymmetry": 0.06, "isotope": "2H", "quadrupole_coupling_size_MHz": 0.198, "highest_NQR_line_MHz": 0.152}, "H14": {"Vzz_1e21_V_per_m2": 2.66, "asymmetry": 0.09, "isotope": "2H", "quadrupole_coupling_size_MHz": 0.184, "highest_NQR_line_MHz": 0.142}, "H15": {"Vzz_1e21_V_per_m2": 2.81, "asymmetry": 0.06, "isotope": "2H", "quadrupole_coupling_size_MHz": 0.194, "highest_NQR_line_MHz": 0.149}, "H16": {"Vzz_1e21_V_per_m2": 3.2, "asymmetry": 0.19, "isotope": "2H", "quadrupole_coupling_size_MHz": 0.221, "highest_NQR_line_MHz": 0.177}, "H17": {"Vzz_1e21_V_per_m2": 2.62, "asymmetry": 0.07, "isotope": "2H", "quadrupole_coupling_size_MHz": 0.181, "highest_NQR_line_MHz": 0.139}, "O1": {"Vzz_1e21_V_per_m2": 11.5, "asymmetry": 0.22, "isotope": "17O", "quadrupole_coupling_size_MHz": 7.1, "highest_NQR_line_MHz": 2.11}, "O2": {"Vzz_1e21_V_per_m2": 12.4, "asymmetry": 0.1, "isotope": "17O", "quadrupole_coupling_size_MHz": 7.68, "highest_NQR_line_MHz": 2.3}, "N": {"Vzz_1e21_V_per_m2": -10.1, "asymmetry": 0.34, "Vzz_axis": "at 72° to the line to its nearest atom, an H", "isotope": "14N", "quadrupole_coupling_size_MHz": 4.98, "highest_NQR_line_MHz": 4.15}, "S": {"Vzz_1e21_V_per_m2": 2.92, "asymmetry": 0.36, "isotope": "33S", "quadrupole_coupling_size_MHz": 4.9, "highest_NQR_line_MHz": 2.5}}}, "ground_state": {"method": "r²SCAN+rVV10", "program": "dft", "energy_above_hull_meV_per_atom": 168, "magnetic_order": "none"}, "notes_on_the_results": {"notes": ["By Löwdin's projections, N's p orbital along the axis of Vzz holds 1.75 electrons, and the two across it 1.24 each on average. These counts move charge from anions to cations, so they compare only between sites with like neighbours, and to about 0.03 electron. In our tests such counts followed large changes of a gradient, but not always those of about 10%."]}, "run_times": {"this_property": ["r²SCAN+rVV10 single point with electric field gradients (72 atoms, 60 k-points): 15 s on 16 vCPUs (AMD EPYC).", "r²SCAN+rVV10 single point (72 atoms, 60 k-points): 84 s on 16 vCPUs (Intel Xeon).", "Together these used 26 vCPU-minutes."]}}